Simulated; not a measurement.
{"formula": "Mg3NF3", "space_group": "Pm-3m", "property": "Seebeck coefficient against doping and temperature", "of": {"carriers": "electrons"}, "method": {"name": "Boltzmann equation at a constant relaxation time, on r²SCAN's bands with spin–orbit coupling", "program": "The DFT code and BoltzTraP2 26.3.1"}, "notes": ["BoltzTraP2 interpolated the bands from 53 k-points that symmetry leaves distinct, and misses further points near the edges by about 1 meV.", "Each mass is that of one parabolic band with as many electrons and the same conductivity or Seebeck coefficient.", "While one sign of carrier conducts, the coefficient depends on how the relaxation time changes with energy, and not on its length. The second set of values has scattering in proportion to the density of states, which in doped crystals missed measurements by more, nearly always falling short, and sometimes had the wrong sign.", "The highest power factor is sought among the dopings of 10¹⁷ to 10²¹ per cm³ that give the coefficient the carriers' own sign, and leave the Fermi level within 0.5 eV of the gap.", "Doping only moves the Fermi level in the static crystal's bands, which is crude at 10²¹ per cm³. Phonon drag and polarons are left out, and whether the crystal can be so doped or so heated isn't calculated.", "The remaining notes are on the crystal's structure and ground state.", "The gap in r²SCAN is typically 20 to 30% too narrow, by our tests."], "caution": "Some of these results are doubtful; see the notes after them.", "structure": {"cell": {"a": 4.205}, "sites": [["Mg", "3c", 0, 0.5, 0.5], ["N", "1b", 0.5, 0.5, 0.5], ["F", "3d", 0.5, 0, 0]], "relaxed_in": "r²SCAN", "starting_structure": "a measured one from the Crystallography Open Database"}, "values": {"net_doping_per_cm3": [1e+18, 1e+19, 1e+20, 1e+21], "seebeck_coefficient_microvolt_per_K": {"300 K": [-379, -191, -57, null], "600 K": [-469, -274, -107, null], "900 K": [-522, -326, -146, null]}, "seebeck_coefficient_with_scattering_by_density_of_states_microvolt_per_K": {"300 K": [-330, -150, -36, null], "600 K": [-420, -228, -73, null], "900 K": [-473, -277, -105, null]}, "conductivity_over_relaxation_time_1e18_per_ohm_m_s": {"300 K": [0.068, 0.67, 6.4, null], "600 K": [0.066, 0.66, 6.3, null], "900 K": [0.064, 0.64, 6.2, null]}, "fermi_level_above_the_conduction_band_bottom_eV": {"300 K": [-0.05, 0.02, 0.18, null], "600 K": [-0.15, -0.02, 0.17, null], "900 K": [-0.28, -0.09, 0.15, null]}, "conductivity_mass_in_electron_masses": {"300 K": [0.42, 0.42, 0.44, null], "600 K": [0.43, 0.43, 0.45, null], "900 K": [0.44, 0.44, 0.45, null]}, "seebeck_mass_in_electron_masses": {"300 K": [0.41, 0.41, 0.42, null], "600 K": [0.41, 0.41, 0.42, null], "900 K": [0.42, 0.42, 0.42, null]}, "highest_power_factor_over_relaxation_time_1e10_W_per_m_K2_s": {"300 K": 2.7, "600 K": 7.4, "900 K": 13}, "doping_at_that_power_factor_per_cm3": {"300 K": 2e+19, "600 K": 7e+19, "900 K": 1e+20}, "seebeck_coefficient_at_that_power_factor_microvolt_per_K": {"300 K": -131, "600 K": -132, "900 K": -134}, "gap_of_these_bands_eV": 4.47}, "ground_state": {"method": "r²SCAN", "program": "dft", "energy_above_hull_meV_per_atom": 0, "magnetic_order": "none"}, "notes_on_the_results": {"notes": ["The bands have a gap of 4.47 eV, against a gap of 4.47 eV without spin–orbit coupling.", "Within 0.3 eV of their bottom, the conduction bands have minima at Γ (one valley).", "A null Seebeck coefficient at one doping is where the Fermi level would lie over 0.5 eV beyond the gap, which wasn't calculated."], "on_the_method": {"known_error": "In our only tests with gaps over 1 eV in r²SCAN, on three oxides and TiCoSb, whose gaps reach 2.2 eV, it fell short of all 14 measured coefficients, typically by a third."}}, "run_times": {"this_property": ["r²SCAN+SOC single point with band energies, 3 runs (7 atoms, 128 k-points): from 6 s (bands at 8 k-points) to 12 s (bands at 37 k-points) on 4 vCPUs (AMD EPYC), summing to 27 s.", "BoltzTraP2, band interpolation and Boltzmann transport (7 atoms, 4 bands, 53 irreducible k-points): 8 s on 4 vCPUs (AMD EPYC).", "BoltzTraP2, band interpolation and search for valleys (7 atoms, 4 bands, 53 irreducible k-points): 4 s on 4 vCPUs (AMD EPYC).", "Together these used 2.6 vCPU-minutes."]}}